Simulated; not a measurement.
{"series": "Selective deposition: EtSH [ethanethiol] on each surface", "what_changes": "the surface", "about": "These values are gathered from the members' own records, and the series may have further members that aren't given here. A pair of members is compared in the methods that have both. The methods disagree on it if two put it in opposite orders, each by more than any stated margin, and it's otherwise too close to tell if one is within that margin. Signs are counted likewise. A percentage is null where the mean size is within the margin. Agreement between methods doesn't show that they're right.", "quantities": [{"quantity": "the whole molecule's adsorption energy, in eV", "methods_and_checks": ["Plane-wave PAW DFT on slabs in the DFT code. Learned potentials proposed the structures, r²SCAN+rVV10 converged them, and any other method is a single point on those. Energies have no zero-point terms. The fastest of the searched reactions is taken for each member, by transition-state theory at 250 °C and 10 Pa, so its sort can change along the series. No rate can exceed the gas's collisions with a site. A star marks what is bound to the surface, and an amorphous face is one small patch, whose sites may not be typical. A product can fall back until its by-product leaves, or until a further step uses it up, which is assumed to take a second. An H atom that splits off an arriving molecule on a metal is assumed not to return. This method's transition states missed our check against measurements: r²SCAN+rVV10 put 18 of 19, mostly of small molecules on silicon and metals, lower against the gas than experiments do, and was off by 0.38 eV on average (76% of their mean size, or 3.7 decades in a rate at 250 °C), and rev-vdW-DF2 by 0.30 eV (59%). A second check judged r²SCAN+rVV10's mean errors by pass marks that we fixed beforehand. Its measurements are mostly of small molecules, and its desorptions mostly of weakly bound ones, near 200 K. The 55 free-energy barriers to desorption from metals were 22% off, mostly too high, which passes, but is no better than guessing one value for all (rev-vdW-DF2 was 30% off, mostly too low, and misses). Without Au and Ag r²SCAN+rVV10's error is 32%, which would miss. The 31 on bare oxides and graphite were 18% off, which passes (rev-vdW-DF2 was 29% off, and misses). The 20 prefactors of desorption were 1.5 decades off, mostly too high, which only just passes, but is no better than guessing one value for all. The 16 free-energy barriers to a first reaction on metals were 26% off, mostly too low, which misses (rev-vdW-DF2 was 26% off, mostly too low, and misses). The 14 free-energy barriers to a layer's decomposition on metals were 51% off, mostly too high, which misses, and is no better than guessing one value for all (rev-vdW-DF2 was 50% off, and misses). The worst was four times too high, in a perfect layer that left its fragments no free site, and 3 more layers gave no value. The 10 chances that a precursor reacts at a collision were 4.2 decades off, too high in 8, which misses, and is no better than guessing one value for all (rev-vdW-DF2 was 4.0 decades off, too high in 8, and misses). About half of those references are our estimates from the dose that saturates a face, whereas the calculation is for its best site. The 12 chances that H₂ or CH₄ reacts at a collision with a metal were 1.6 decades off, too high in 12, which passes (rev-vdW-DF2 was 1.0 decades off, too high in 10, and passes). The 43 full layers' densities were 27% off, which misses. On metals the outcome was right for 42 of 43 molecules that react on heating, and 18 of 27 that leave whole, which misses. Another 5 of its slowest cases hadn't ended. No rate was checked for a precursor of Mo, Ru or Hf, on a native oxide, or for any precursor on a layer. These are calculated steps on ideal slabs, and no forecast of whether or where a film grows, even where the methods agree. A rule that we built on such steps called 22 of 50 published cases of selective deposition rightly (44%), where always saying “no selectivity” gets 25."], "members": [{"member": "amorphous Al₂O₃ with 7.2 OH per nm²", "r²SCAN+rVV10": -0.85, "rev-vdW-DF2": -0.76, "optB88-vdW": -0.9, "HSE06-D3(BJ)": -0.89, "ωB97M-V": -0.86}, {"member": "amorphous HfO₂ with 6.7 OH per nm²", "r²SCAN+rVV10": -0.96, "rev-vdW-DF2": -0.81, "optB88-vdW": -0.98, "HSE06-D3(BJ)": -1.06, "ωB97M-V": -1.01}, {"member": "amorphous SiO₂ with 4.1 OH per nm²", "r²SCAN+rVV10": -0.8, "rev-vdW-DF2": -0.8, "optB88-vdW": -0.97, "HSE06-D3(BJ)": -0.91, "ωB97M-V": -0.79}, {"member": "amorphous Si₃N₄ with 4.3 NH₂ and 4.3 NH per nm²", "r²SCAN+rVV10": -0.67, "rev-vdW-DF2": -0.62, "optB88-vdW": -0.74, "HSE06-D3(BJ)": -0.76, "ωB97M-V": -0.64}, {"member": "bare Cu(111)", "r²SCAN+rVV10": -0.93, "rev-vdW-DF2": -0.74, "optB88-vdW": -0.78}, {"member": "bare Mo(110)", "r²SCAN+rVV10": -1.92, "rev-vdW-DF2": -1.73, "optB88-vdW": -1.69}, {"member": "bare Ru(0001)", "r²SCAN+rVV10": -1.94, "rev-vdW-DF2": -1.69, "optB88-vdW": -1.6}, {"member": "bare TiN(100)", "r²SCAN+rVV10": -0.85, "rev-vdW-DF2": -0.76, "optB88-vdW": -0.85}, {"member": "bare W(110)", "r²SCAN+rVV10": -2.02, "rev-vdW-DF2": -1.74, "optB88-vdW": -1.67}, {"member": "methylated amorphous SiO₂ (a model of SiOCH), with 2.8 Si–CH₃ and 1.4 OH per nm²", "r²SCAN+rVV10": -0.62, "rev-vdW-DF2": -0.61, "optB88-vdW": -0.78, "HSE06-D3(BJ)": -0.71, "ωB97M-V": -0.63}], "agreement": {"margin": 0.03, "all methods": {"on_each_member's_sign": {"agree": 10, "disagree": 0}, "on_each_pair's_order": {"agree": 33, "disagree": 6, "too_close_to_tell": 6}}, "rev-vdW-DF2 against r²SCAN+rVV10": {"on_each_member's_sign": {"agree": 10, "disagree": 0}, "on_each_pair's_order": {"agree": 34, "disagree": 3, "too_close_to_tell": 8}, "mean_difference": 0.13, "mean_absolute_difference_as_percent_of_the_mean_size": 11.2, "mean_absolute_difference_in_changes_between_members_as_percent_of_their_mean_size": 19.1}, "optB88-vdW against r²SCAN+rVV10": {"on_each_member's_sign": {"agree": 10, "disagree": 0}, "on_each_pair's_order": {"agree": 33, "disagree": 6, "too_close_to_tell": 6}, "mean_difference": 0.06, "mean_absolute_difference_as_percent_of_the_mean_size": 13.3, "mean_absolute_difference_in_changes_between_members_as_percent_of_their_mean_size": 37.5}, "HSE06-D3(BJ) against r²SCAN+rVV10": {"on_each_member's_sign": {"agree": 5, "disagree": 0}, "on_each_pair's_order": {"agree": 9, "disagree": 0, "too_close_to_tell": 1}, "mean_difference": -0.086, "mean_absolute_difference_as_percent_of_the_mean_size": 11.0, "mean_absolute_difference_in_changes_between_members_as_percent_of_their_mean_size": 17.4}, "ωB97M-V against r²SCAN+rVV10": {"on_each_member's_sign": {"agree": 5, "disagree": 0}, "on_each_pair's_order": {"agree": 9, "disagree": 0, "too_close_to_tell": 1}, "mean_difference": -0.006, "mean_absolute_difference_as_percent_of_the_mean_size": 2.8, "mean_absolute_difference_in_changes_between_members_as_percent_of_their_mean_size": 20.9}}}, {"quantity": "the energy of the fastest reaction's top, from the reactants, in eV", "methods_and_checks": ["Plane-wave PAW DFT on slabs in the DFT code. Learned potentials proposed the structures, r²SCAN+rVV10 converged them, and any other method is a single point on those. Energies have no zero-point terms. The fastest of the searched reactions is taken for each member, by transition-state theory at 250 °C and 10 Pa, so its sort can change along the series. No rate can exceed the gas's collisions with a site. A star marks what is bound to the surface, and an amorphous face is one small patch, whose sites may not be typical. A product can fall back until its by-product leaves, or until a further step uses it up, which is assumed to take a second. An H atom that splits off an arriving molecule on a metal is assumed not to return. This method's transition states missed our check against measurements: r²SCAN+rVV10 put 18 of 19, mostly of small molecules on silicon and metals, lower against the gas than experiments do, and was off by 0.38 eV on average (76% of their mean size, or 3.7 decades in a rate at 250 °C), and rev-vdW-DF2 by 0.30 eV (59%). A second check judged r²SCAN+rVV10's mean errors by pass marks that we fixed beforehand. Its measurements are mostly of small molecules, and its desorptions mostly of weakly bound ones, near 200 K. The 55 free-energy barriers to desorption from metals were 22% off, mostly too high, which passes, but is no better than guessing one value for all (rev-vdW-DF2 was 30% off, mostly too low, and misses). Without Au and Ag r²SCAN+rVV10's error is 32%, which would miss. The 31 on bare oxides and graphite were 18% off, which passes (rev-vdW-DF2 was 29% off, and misses). The 20 prefactors of desorption were 1.5 decades off, mostly too high, which only just passes, but is no better than guessing one value for all. The 16 free-energy barriers to a first reaction on metals were 26% off, mostly too low, which misses (rev-vdW-DF2 was 26% off, mostly too low, and misses). The 14 free-energy barriers to a layer's decomposition on metals were 51% off, mostly too high, which misses, and is no better than guessing one value for all (rev-vdW-DF2 was 50% off, and misses). The worst was four times too high, in a perfect layer that left its fragments no free site, and 3 more layers gave no value. The 10 chances that a precursor reacts at a collision were 4.2 decades off, too high in 8, which misses, and is no better than guessing one value for all (rev-vdW-DF2 was 4.0 decades off, too high in 8, and misses). About half of those references are our estimates from the dose that saturates a face, whereas the calculation is for its best site. The 12 chances that H₂ or CH₄ reacts at a collision with a metal were 1.6 decades off, too high in 12, which passes (rev-vdW-DF2 was 1.0 decades off, too high in 10, and passes). The 43 full layers' densities were 27% off, which misses. On metals the outcome was right for 42 of 43 molecules that react on heating, and 18 of 27 that leave whole, which misses. Another 5 of its slowest cases hadn't ended. No rate was checked for a precursor of Mo, Ru or Hf, on a native oxide, or for any precursor on a layer. These are calculated steps on ideal slabs, and no forecast of whether or where a film grows, even where the methods agree. A rule that we built on such steps called 22 of 50 published cases of selective deposition rightly (44%), where always saying “no selectivity” gets 25."], "members": [{"member": "amorphous Al₂O₃ with 7.2 OH per nm²", "note": "OH* + EtSH → SEt* + H₂O. Another reaction is quicker, but mostly turns back (EtSH → SEt* + H*, by S–H scission).", "r²SCAN+rVV10": 0.14, "rev-vdW-DF2": 0.21, "optB88-vdW": 0.15, "HSE06-D3(BJ)": 0.12, "ωB97M-V": 0.27}, {"member": "amorphous HfO₂ with 6.7 OH per nm²", "note": "OH* + EtSH → SEt* + H₂O. Its top is the highest structure on the lowest way through all that DFT's search calculated, and may be no true saddle. In r²SCAN+rVV10 its products lie 0.72 eV above that top, which can matter more to its rate.", "r²SCAN+rVV10": -0.59, "rev-vdW-DF2": -0.42, "optB88-vdW": -0.51, "HSE06-D3(BJ)": -0.64, "ωB97M-V": -0.4}, {"member": "amorphous SiO₂ with 4.1 OH per nm²", "note": "OH* + EtSH → SEt* + H₂O.", "r²SCAN+rVV10": 0.92, "rev-vdW-DF2": 0.91, "optB88-vdW": 0.78, "HSE06-D3(BJ)": 0.86, "ωB97M-V": 1.03}, {"member": "amorphous Si₃N₄ with 4.3 NH₂ and 4.3 NH per nm²", "note": "NH₂* + EtSH → SEt* + NH₃. Another reaction is quicker, but mostly turns back (EtSH → SEt* + H*, by S–H scission, opening one of the face's Si–N bonds).", "r²SCAN+rVV10": 0.43, "rev-vdW-DF2": 0.39, "optB88-vdW": 0.33, "HSE06-D3(BJ)": 0.31, "ωB97M-V": 0.48}, {"member": "bare Cu(111)", "note": "EtSH → SEt* + H*, by S–H scission.", "r²SCAN+rVV10": -0.55, "rev-vdW-DF2": -0.29, "optB88-vdW": -0.25}, {"member": "bare Mo(110)", "note": "EtSH → C₂H₅S* + H*. A path with no barrier was found."}, {"member": "bare Ru(0001)", "note": "EtSH → SEt* + H*, by S–H scission.", "r²SCAN+rVV10": -1.76, "rev-vdW-DF2": -1.5, "optB88-vdW": -1.38}, {"member": "bare TiN(100)", "note": "EtSH → SEt* + H*, by S–H scission, on the face's metal atoms.", "r²SCAN+rVV10": -0.25, "rev-vdW-DF2": -0.11, "optB88-vdW": -0.2}, {"member": "bare W(110)", "note": "EtSH → SEt* + H*, by S–H scission. A path with no barrier was found."}, {"member": "methylated amorphous SiO₂ (a model of SiOCH), with 2.8 Si–CH₃ and 1.4 OH per nm²", "note": "OH* + EtSH → SEt* + H₂O. Another reaction is quicker, but mostly turns back (EtSH → SEt* + H*, by S–H scission, opening one of the face's Si–O bonds).", "r²SCAN+rVV10": 1.02, "rev-vdW-DF2": 0.99, "optB88-vdW": 0.95, "HSE06-D3(BJ)": 0.99, "ωB97M-V": 1.16}], "agreement": {"margin": 0.03, "all methods": {"on_each_member's_sign": {"agree": 8, "disagree": 0}, "on_each_pair's_order": {"agree": 28, "disagree": 0}}, "rev-vdW-DF2 against r²SCAN+rVV10": {"on_each_member's_sign": {"agree": 8, "disagree": 0}, "on_each_pair's_order": {"agree": 28, "disagree": 0}, "mean_difference": 0.103, "mean_absolute_difference_as_percent_of_the_mean_size": 17.3, "mean_absolute_difference_in_changes_between_members_as_percent_of_their_mean_size": 13.7}, "optB88-vdW against r²SCAN+rVV10": {"on_each_member's_sign": {"agree": 8, "disagree": 0}, "on_each_pair's_order": {"agree": 28, "disagree": 0}, "mean_difference": 0.0638, "mean_absolute_difference_as_percent_of_the_mean_size": 20.0, "mean_absolute_difference_in_changes_between_members_as_percent_of_their_mean_size": 20.2}, "HSE06-D3(BJ) against r²SCAN+rVV10": {"on_each_member's_sign": {"agree": 5, "disagree": 0}, "on_each_pair's_order": {"agree": 10, "disagree": 0}, "mean_difference": -0.056, "mean_absolute_difference_as_percent_of_the_mean_size": 9.0, "mean_absolute_difference_in_changes_between_members_as_percent_of_their_mean_size": 5.7}, "ωB97M-V against r²SCAN+rVV10": {"on_each_member's_sign": {"agree": 5, "disagree": 0}, "on_each_pair's_order": {"agree": 10, "disagree": 0}, "mean_difference": 0.124, "mean_absolute_difference_as_percent_of_the_mean_size": 20.0, "mean_absolute_difference_in_changes_between_members_as_percent_of_their_mean_size": 7.7}}}, {"quantity": "the fastest reaction's barrier from the bound molecule, in eV", "methods_and_checks": ["Plane-wave PAW DFT on slabs in the DFT code. Learned potentials proposed the structures, r²SCAN+rVV10 converged them, and any other method is a single point on those. Energies have no zero-point terms. The fastest of the searched reactions is taken for each member, by transition-state theory at 250 °C and 10 Pa, so its sort can change along the series. No rate can exceed the gas's collisions with a site. A star marks what is bound to the surface, and an amorphous face is one small patch, whose sites may not be typical. A product can fall back until its by-product leaves, or until a further step uses it up, which is assumed to take a second. An H atom that splits off an arriving molecule on a metal is assumed not to return. This method's transition states missed our check against measurements: r²SCAN+rVV10 put 18 of 19, mostly of small molecules on silicon and metals, lower against the gas than experiments do, and was off by 0.38 eV on average (76% of their mean size, or 3.7 decades in a rate at 250 °C), and rev-vdW-DF2 by 0.30 eV (59%). A second check judged r²SCAN+rVV10's mean errors by pass marks that we fixed beforehand. Its measurements are mostly of small molecules, and its desorptions mostly of weakly bound ones, near 200 K. The 55 free-energy barriers to desorption from metals were 22% off, mostly too high, which passes, but is no better than guessing one value for all (rev-vdW-DF2 was 30% off, mostly too low, and misses). Without Au and Ag r²SCAN+rVV10's error is 32%, which would miss. The 31 on bare oxides and graphite were 18% off, which passes (rev-vdW-DF2 was 29% off, and misses). The 20 prefactors of desorption were 1.5 decades off, mostly too high, which only just passes, but is no better than guessing one value for all. The 16 free-energy barriers to a first reaction on metals were 26% off, mostly too low, which misses (rev-vdW-DF2 was 26% off, mostly too low, and misses). The 14 free-energy barriers to a layer's decomposition on metals were 51% off, mostly too high, which misses, and is no better than guessing one value for all (rev-vdW-DF2 was 50% off, and misses). The worst was four times too high, in a perfect layer that left its fragments no free site, and 3 more layers gave no value. The 10 chances that a precursor reacts at a collision were 4.2 decades off, too high in 8, which misses, and is no better than guessing one value for all (rev-vdW-DF2 was 4.0 decades off, too high in 8, and misses). About half of those references are our estimates from the dose that saturates a face, whereas the calculation is for its best site. The 12 chances that H₂ or CH₄ reacts at a collision with a metal were 1.6 decades off, too high in 12, which passes (rev-vdW-DF2 was 1.0 decades off, too high in 10, and passes). The 43 full layers' densities were 27% off, which misses. On metals the outcome was right for 42 of 43 molecules that react on heating, and 18 of 27 that leave whole, which misses. Another 5 of its slowest cases hadn't ended. No rate was checked for a precursor of Mo, Ru or Hf, on a native oxide, or for any precursor on a layer. These are calculated steps on ideal slabs, and no forecast of whether or where a film grows, even where the methods agree. A rule that we built on such steps called 22 of 50 published cases of selective deposition rightly (44%), where always saying “no selectivity” gets 25."], "members": [{"member": "amorphous Al₂O₃ with 7.2 OH per nm²", "note": "OH* + EtSH → SEt* + H₂O. Another reaction is quicker, but mostly turns back (EtSH → SEt* + H*, by S–H scission).", "r²SCAN+rVV10": 0.99, "rev-vdW-DF2": 0.97, "optB88-vdW": 1.05, "HSE06-D3(BJ)": 1.01, "ωB97M-V": 1.13}, {"member": "amorphous HfO₂ with 6.7 OH per nm²", "note": "OH* + EtSH → SEt* + H₂O. Its top is the highest structure on the lowest way through all that DFT's search calculated, and may be no true saddle. In r²SCAN+rVV10 its products lie 0.72 eV above that top, which can matter more to its rate.", "r²SCAN+rVV10": 0.37, "rev-vdW-DF2": 0.39, "optB88-vdW": 0.48, "HSE06-D3(BJ)": 0.42, "ωB97M-V": 0.61}, {"member": "amorphous SiO₂ with 4.1 OH per nm²", "note": "OH* + EtSH → SEt* + H₂O.", "r²SCAN+rVV10": 1.72, "rev-vdW-DF2": 1.71, "optB88-vdW": 1.75, "HSE06-D3(BJ)": 1.76, "ωB97M-V": 1.83}, {"member": "amorphous Si₃N₄ with 4.3 NH₂ and 4.3 NH per nm²", "note": "NH₂* + EtSH → SEt* + NH₃. Another reaction is quicker, but mostly turns back (EtSH → SEt* + H*, by S–H scission, opening one of the face's Si–N bonds).", "r²SCAN+rVV10": 1.1, "rev-vdW-DF2": 1.01, "optB88-vdW": 1.07, "HSE06-D3(BJ)": 1.07, "ωB97M-V": 1.12}, {"member": "bare Cu(111)", "note": "EtSH → SEt* + H*, by S–H scission.", "r²SCAN+rVV10": 0.38, "rev-vdW-DF2": 0.45, "optB88-vdW": 0.53}, {"member": "bare Ru(0001)", "note": "EtSH → SEt* + H*, by S–H scission.", "r²SCAN+rVV10": 0.18, "rev-vdW-DF2": 0.19, "optB88-vdW": 0.22}, {"member": "bare TiN(100)", "note": "EtSH → SEt* + H*, by S–H scission, on the face's metal atoms.", "r²SCAN+rVV10": 0.6, "rev-vdW-DF2": 0.65, "optB88-vdW": 0.64}, {"member": "methylated amorphous SiO₂ (a model of SiOCH), with 2.8 Si–CH₃ and 1.4 OH per nm²", "note": "OH* + EtSH → SEt* + H₂O. Another reaction is quicker, but mostly turns back (EtSH → SEt* + H*, by S–H scission, opening one of the face's Si–O bonds).", "r²SCAN+rVV10": 1.64, "rev-vdW-DF2": 1.6, "optB88-vdW": 1.73, "HSE06-D3(BJ)": 1.7, "ωB97M-V": 1.79}], "agreement": {"margin": 0.03, "all methods": {"on_each_member's_sign": {"agree": 8, "disagree": 0}, "on_each_pair's_order": {"agree": 25, "disagree": 0, "too_close_to_tell": 3}}, "rev-vdW-DF2 against r²SCAN+rVV10": {"on_each_member's_sign": {"agree": 8, "disagree": 0}, "on_each_pair's_order": {"agree": 27, "disagree": 0, "too_close_to_tell": 1}, "mean_difference": -0.00125, "mean_absolute_difference_as_percent_of_the_mean_size": 4.4, "mean_absolute_difference_in_changes_between_members_as_percent_of_their_mean_size": 8.7}, "optB88-vdW against r²SCAN+rVV10": {"on_each_member's_sign": {"agree": 8, "disagree": 0}, "on_each_pair's_order": {"agree": 25, "disagree": 0, "too_close_to_tell": 3}, "mean_difference": 0.0613, "mean_absolute_difference_as_percent_of_the_mean_size": 7.9, "mean_absolute_difference_in_changes_between_members_as_percent_of_their_mean_size": 9.3}, "HSE06-D3(BJ) against r²SCAN+rVV10": {"on_each_member's_sign": {"agree": 5, "disagree": 0}, "on_each_pair's_order": {"agree": 10, "disagree": 0}, "mean_difference": 0.028, "mean_absolute_difference_as_percent_of_the_mean_size": 3.4, "mean_absolute_difference_in_changes_between_members_as_percent_of_their_mean_size": 6.3}, "ωB97M-V against r²SCAN+rVV10": {"on_each_member's_sign": {"agree": 5, "disagree": 0}, "on_each_pair's_order": {"agree": 9, "disagree": 0, "too_close_to_tell": 1}, "mean_difference": 0.132, "mean_absolute_difference_as_percent_of_the_mean_size": 11.3, "mean_absolute_difference_in_changes_between_members_as_percent_of_their_mean_size": 14.3}}}, {"quantity": "the fastest reaction's effective free-energy barrier G at 250 °C and 10 Pa, in eV, such that its rate for a site is (kT/h) exp(−G/kT)", "methods_and_checks": ["Plane-wave PAW DFT on slabs in the DFT code. Learned potentials proposed the structures, r²SCAN+rVV10 converged them, and any other method is a single point on those. Energies have no zero-point terms. The fastest of the searched reactions is taken for each member, by transition-state theory at 250 °C and 10 Pa, so its sort can change along the series. No rate can exceed the gas's collisions with a site. A star marks what is bound to the surface, and an amorphous face is one small patch, whose sites may not be typical. A product can fall back until its by-product leaves, or until a further step uses it up, which is assumed to take a second. An H atom that splits off an arriving molecule on a metal is assumed not to return. This method's transition states missed our check against measurements: r²SCAN+rVV10 put 18 of 19, mostly of small molecules on silicon and metals, lower against the gas than experiments do, and was off by 0.38 eV on average (76% of their mean size, or 3.7 decades in a rate at 250 °C), and rev-vdW-DF2 by 0.30 eV (59%). A second check judged r²SCAN+rVV10's mean errors by pass marks that we fixed beforehand. Its measurements are mostly of small molecules, and its desorptions mostly of weakly bound ones, near 200 K. The 55 free-energy barriers to desorption from metals were 22% off, mostly too high, which passes, but is no better than guessing one value for all (rev-vdW-DF2 was 30% off, mostly too low, and misses). Without Au and Ag r²SCAN+rVV10's error is 32%, which would miss. The 31 on bare oxides and graphite were 18% off, which passes (rev-vdW-DF2 was 29% off, and misses). The 20 prefactors of desorption were 1.5 decades off, mostly too high, which only just passes, but is no better than guessing one value for all. The 16 free-energy barriers to a first reaction on metals were 26% off, mostly too low, which misses (rev-vdW-DF2 was 26% off, mostly too low, and misses). The 14 free-energy barriers to a layer's decomposition on metals were 51% off, mostly too high, which misses, and is no better than guessing one value for all (rev-vdW-DF2 was 50% off, and misses). The worst was four times too high, in a perfect layer that left its fragments no free site, and 3 more layers gave no value. The 10 chances that a precursor reacts at a collision were 4.2 decades off, too high in 8, which misses, and is no better than guessing one value for all (rev-vdW-DF2 was 4.0 decades off, too high in 8, and misses). About half of those references are our estimates from the dose that saturates a face, whereas the calculation is for its best site. The 12 chances that H₂ or CH₄ reacts at a collision with a metal were 1.6 decades off, too high in 12, which passes (rev-vdW-DF2 was 1.0 decades off, too high in 10, and passes). The 43 full layers' densities were 27% off, which misses. On metals the outcome was right for 42 of 43 molecules that react on heating, and 18 of 27 that leave whole, which misses. Another 5 of its slowest cases hadn't ended. No rate was checked for a precursor of Mo, Ru or Hf, on a native oxide, or for any precursor on a layer. These are calculated steps on ideal slabs, and no forecast of whether or where a film grows, even where the methods agree. A rule that we built on such steps called 22 of 50 published cases of selective deposition rightly (44%), where always saying “no selectivity” gets 25."], "members": [{"member": "amorphous Al₂O₃ with 7.2 OH per nm²", "note": "OH* + EtSH → SEt* + H₂O. Another reaction is quicker, but mostly turns back (EtSH → SEt* + H*, by S–H scission). In r²SCAN+rVV10 that rate is 10^-2.3 s⁻¹.", "rev-vdW-DF2": 1.66, "optB88-vdW": 1.6, "HSE06-D3(BJ)": 1.57, "ωB97M-V": 1.72}, {"member": "amorphous HfO₂ with 6.7 OH per nm²", "note": "OH* + EtSH → SEt* + H₂O. Its top is the highest structure on the lowest way through all that DFT's search calculated, and may be no true saddle. In r²SCAN+rVV10 its products lie 0.72 eV above that top, which can matter more to its rate. In r²SCAN+rVV10 that rate is 10^1.9 s⁻¹.", "rev-vdW-DF2": 1.18, "optB88-vdW": 1.14, "HSE06-D3(BJ)": 0.93}, {"member": "amorphous SiO₂ with 4.1 OH per nm²", "note": "OH* + EtSH → SEt* + H₂O. In r²SCAN+rVV10 that rate is 10^-10.7 s⁻¹.", "r²SCAN+rVV10": 2.46, "rev-vdW-DF2": 2.46, "optB88-vdW": 2.32, "HSE06-D3(BJ)": 2.4, "ωB97M-V": 2.57}, {"member": "amorphous Si₃N₄ with 4.3 NH₂ and 4.3 NH per nm²", "note": "NH₂* + EtSH → SEt* + NH₃. Another reaction is quicker, but mostly turns back (EtSH → SEt* + H*, by S–H scission, opening one of the face's Si–N bonds). In r²SCAN+rVV10 that rate is 10^-6.0 s⁻¹.", "r²SCAN+rVV10": 1.98, "rev-vdW-DF2": 1.94, "optB88-vdW": 1.88, "HSE06-D3(BJ)": 1.86, "ωB97M-V": 2.02}, {"member": "bare Cu(111)", "note": "EtSH → SEt* + H*, by S–H scission. In r²SCAN+rVV10 that rate is 10^4.5 s⁻¹. By r²SCAN+rVV10 at 250 °C its H could return within a second, so its rate holds only if that H is carried off.", "r²SCAN+rVV10": 0.89, "rev-vdW-DF2": 0.95, "optB88-vdW": 0.98}, {"member": "bare Mo(110)", "note": "EtSH → C₂H₅S* + H*. A path with no barrier was found. In r²SCAN+rVV10 that rate is 10^4.5 s⁻¹. Even unreacted, the molecule stays bound for over a second.", "r²SCAN+rVV10": 0.89, "rev-vdW-DF2": 0.89, "optB88-vdW": 0.89}, {"member": "bare Ru(0001)", "note": "EtSH → SEt* + H*, by S–H scission. In r²SCAN+rVV10 that rate is 10^4.5 s⁻¹. Even unreacted, the molecule stays bound for over a second.", "r²SCAN+rVV10": 0.89, "rev-vdW-DF2": 0.89, "optB88-vdW": 0.89}, {"member": "bare TiN(100)", "note": "EtSH → SEt* + H*, by S–H scission, on the face's metal atoms. In r²SCAN+rVV10 that rate is 10^3.5 s⁻¹. By r²SCAN+rVV10 at 250 °C its H could return within a second, so its rate holds only if that H is carried off.", "r²SCAN+rVV10": 0.99, "rev-vdW-DF2": 1.12, "optB88-vdW": 1.03}, {"member": "bare W(110)", "note": "EtSH → SEt* + H*, by S–H scission. A path with no barrier was found. In r²SCAN+rVV10 that rate is 10^4.5 s⁻¹. Even unreacted, the molecule stays bound for over a second.", "r²SCAN+rVV10": 0.89, "rev-vdW-DF2": 0.89, "optB88-vdW": 0.89}, {"member": "methylated amorphous SiO₂ (a model of SiOCH), with 2.8 Si–CH₃ and 1.4 OH per nm²", "note": "OH* + EtSH → SEt* + H₂O. Another reaction is quicker, but mostly turns back (EtSH → SEt* + H*, by S–H scission, opening one of the face's Si–O bonds). In r²SCAN+rVV10 that rate is 10^-10.5 s⁻¹.", "r²SCAN+rVV10": 2.45, "rev-vdW-DF2": 2.42, "optB88-vdW": 2.38, "HSE06-D3(BJ)": 2.42, "ωB97M-V": 2.59}]}]}